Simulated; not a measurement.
{"material": "amorphous Sb₁₀Se₉₀", "nominal_atomic_percent": {"Sb": 10.0, "Se": 90.0}, "how_its_cells_were_made": "A learned potential (a NEP) cooled 6 melts of about 100 atoms (starting temperature 1200 K) at 0.7 K/ps, under 0.3 GPa, and another, PET-MAD, annealed them. VASP, in r²SCAN+rVV10 without spin, then relaxed each glass's atoms and volume at 0 K. The melts were cooled under a load, which was chosen to bring six trial glasses near their measured densities. So fast a quench leaves more disorder than a real glass has, and the composition may really crystallise or unmix.", "cell": "Number 2 of 6. One cell's values scatter about the glass's.", "atoms_in_the_cell": {"Sb": 10, "Se": 90}, "structure": {"method": "A learned potential's quench, last relaxed in r²SCAN+rVV10 by our DFT code.", "cubic_cell_side_angstrom": 14.6, "positions_angstrom": {"Sb": [[0.13, 9.18, 0.21], [1.42, 7.94, 10.84], [7.28, 3.05, 7.81], [7.32, 14.58, 5.14], [10.16, 3.35, 10.72], [13.87, 13.02, 1.33], [0.99, 3.86, 10.87], [0.12, 5.55, 14.35], [6.13, 14.43, 1.24], [0.78, 1.96, 1.24]], "Se": [[11.76, 0.75, 9.93], [10.48, 4.69, 0.57], [3.46, 13.98, 5.7], [3.11, 12.06, 0.9], [8.26, 13.02, 1.98], [12.66, 2.01, 2.14], [11.08, 4.49, 8.5], [11.52, 7.55, 9.79], [10.1, 9.51, 14.4], [13.03, 11.67, 13.74], [2.04, 14.57, 10.27], [10.51, 0.4, 14.48], [5.97, 13.41, 9.68], [9.03, 2.9, 5.85], [7.63, 11.07, 7.25], [4.21, 9.99, 3.99], [5.6, 11.57, 8.27], [13.62, 7.49, 13.04], [10.51, 12.29, 6.11], [5.93, 0.93, 7.19], [8.08, 7.09, 4.01], [9.89, 8.02, 8.13], [4.15, 3.85, 1.32], [14.31, 9.55, 9.61], [5.7, 9.22, 0.51], [11.76, 9.98, 3.02], [8.81, 1.95, 13.96], [6.84, 6.1, 13.43], [5.91, 7.27, 9.56], [3.11, 1.13, 12.06], [12.76, 2.38, 13.1], [1.7, 7.25, 1.06], [0.49, 12.1, 7.05], [5.27, 6.88, 0.37], [11.52, 11.83, 8.27], [9.68, 4.09, 2.69], [1.5, 11.28, 12.13], [13.37, 0.6, 11.69], [10.15, 5.95, 4.03], [0.64, 14.42, 14.3], [5.01, 2.22, 11.15], [12.27, 9.6, 10.77], [13.87, 11.6, 5.08], [7.33, 11.94, 5.09], [7.0, 0.53, 13.48], [9.02, 6.47, 14.45], [13.21, 3.59, 8.2], [0.79, 5.95, 9.32], [0.91, 0.47, 3.4], [3.18, 14.35, 3.42], [5.78, 4.38, 5.34], [7.01, 6.31, 5.95], [12.86, 7.04, 6.14], [12.99, 2.94, 4.28], [6.16, 9.59, 2.78], [10.08, 12.59, 9.88], [1.26, 11.39, 2.18], [8.03, 12.0, 12.36], [2.67, 11.83, 6.34], [12.84, 1.28, 7.9], [3.6, 4.78, 6.33], [11.2, 8.74, 6.29], [8.91, 10.61, 10.69], [1.15, 8.02, 4.15], [14.05, 4.98, 3.92], [2.19, 4.85, 12.93], [10.09, 6.82, 11.9], [9.65, 9.42, 2.11], [12.34, 13.35, 5.05], [6.47, 3.65, 1.18], [13.2, 8.33, 2.22], [1.68, 4.35, 3.27], [3.53, 1.7, 0.57], [6.79, 1.89, 2.71], [2.73, 12.34, 10.39], [8.43, 1.71, 9.74], [4.31, 7.88, 7.93], [9.65, 0.61, 6.05], [13.18, 4.37, 11.88], [8.54, 5.49, 10.76], [10.7, 11.74, 14.09], [3.44, 7.82, 4.65], [0.26, 8.2, 6.44], [10.08, 14.56, 2.13], [2.46, 3.15, 5.13], [4.14, 4.01, 9.87], [5.77, 12.25, 11.73], [4.54, 6.07, 11.04], [2.85, 9.34, 9.02], [3.15, 10.59, 13.66]]}}, "density": {"method": "The volume that VASP's r²SCAN+rVV10 gave after the learned potential's quench.", "known_error": "It was about 4% under the measured density in 32 chalcogenide glasses and films.", "g_per_cm3": 4.44}, "thermal_conductivity": {"method": "Calculated by the harmonic theory of Allen and Feldman, in r²SCAN+rVV10 without spin, by our plane-wave PAW DFT code. That relaxed the cell's atoms again at its volume, to 0.003 eV/Å, and found its force constants by perturbation theory, at 300 eV and Γ. They were interpolated to 4×4×4 wavevectors, with the long-ranged forces of the Born charges. A mode's diffusivity sums its couplings to the others by the heat flux, and we gave that sum's delta function a Gaussian's standard deviation of 0.33 meV, which is four spacings of the lower half of the modes. The modes have Bose–Einstein statistics, and the structure is frozen at every temperature. Anharmonicity, the long free paths of sound waves, any electrons' heat and a film's interfaces are left out.", "known_error": "It usually reads low, and it failed its check on changes. For about 35 chalcogenide glasses and films at room temperature, it gave a median of about 0.75 of the measured value, and 0.6 to 1.15 for eight in ten. Most bulk selenides read about 0.7, as did Ge₂Sb₂Te₅, the best-measured film, while one laboratory's films and two Te-rich glasses mostly read high. It followed the changes among bulk Ge–Ga–Se glasses, but among like tellurides it did worse than assuming none. Other temperatures are unchecked, and many such glasses soften or crystallise below 600 K.", "at_300_k_w_per_m_k": 0.129, "along_x_y_and_z_at_300_k_w_per_m_k": [0.143, 0.126, 0.118], "by_temperature_w_per_m_k": {"100 K": 0.12, "150 K": 0.125, "200 K": 0.127, "250 K": 0.128, "300 K": 0.129, "400 K": 0.129, "500 K": 0.129, "600 K": 0.13}}, "run_times": ["r²SCAN+rVV10 relaxation, perturbation theory with a field and Allen–Feldman sums in our DFT code (100 atoms): 1,103 s on 16 vCPUs (AMD EPYC)."]}